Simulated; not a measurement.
{"material": "amorphous Si₈₈B₁₂ oxynitride with 84% N", "family": "silicate glasses and oxynitrides", "design": {"base": "Si", "second": "B", "second_percent": 12, "third": null, "third_percent": 0, "fourth": null, "fourth_percent": 0, "nitrogen": 84}, "nominal_atomic_percent": {"B": 5.07, "N": 48.5, "O": 9.24, "Si": 37.19}, "method": "One cell of this glass, which learned potentials quenched from the melt and DFT then relaxed. One cell's values scatter about the glass's. Springs kept the hot anions from pairing. So fast a quench leaves more disorder than a real glass has, and the composition may really crystallise or unmix. VASP then calculated the cells in r²SCAN+rVV10 at one k-point, without spin. A cell counts as relaxed if no force is over 0.15 eV/Å. A learned potential proposes how the ions follow a strain or a field, and directions in which it slides are pinned. That can leave one cell's modulus a fifth too high. The moduli are Voigt's averages, an upper bound. Neighbours are counted within 1.32 times the cation's usual distance to its three nearest anions, and their means are over the cations. The mean bond length averages each kind of bond's median. The formation energy is from the elements' crystals and molecules, whose runs had their own cutoff and k-meshes, with no correction. The electrons' responses are plain r²SCAN's. The spectrum is of independent electrons on a finer mesh, with the empty bands raised by HSE06's shift. Tauc's line is fitted where α is 30,000 to 200,000 per cm, and no gap is given where it ends well below the cells' lowest transitions. The index is at 633 nm, from ε∞ in a finite field, with that spectrum's dispersion.", "check_against_measurements": {"summary": "Against measurements on dense films and bulk glasses of oxides and oxynitrides, this method's mean error, and its root-mean-square error in a change, were: density 1% low and 5% (45 cases); Young's modulus 18% low and 21% (29 cases); index 1% high and 3% (34 cases); dielectric constant κ 3% low and 37% (76 cases); Tauc gap 13% low and 23% (31 cases, and 1 with no value). Over amorphous materials of all sorts, they were 1% high and 2% for 50 bond lengths, and 1% high and 13% for 53 coordination numbers. No formation energy or thermal conductivity was compared.", "properties": {"density": {"bar": "met", "least_change_taken_as_resolved": "12%"}, "Young's modulus": {"bar": "missed, with an error in a change of 21% (23% among films), against a bar of 11% and 64% for predicting no change", "least_change_taken_as_resolved": "26%"}, "refractive index": {"bar": "missed, with an error in a change of 4.1% among films, against a bar of 3.5% and 19% for predicting no change", "least_change_taken_as_resolved": "7%"}, "dielectric constant κ": {"bar": "missed, with an error in a change of 37% (45% among films), against a bar of 15% and 90% for predicting no change", "least_change_taken_as_resolved": "45%"}, "Tauc gap": {"bar": "missed, with an error in a change of 23%, against a bar of 9% and 39% for predicting no change", "least_change_taken_as_resolved": "26%"}, "mean bond length": {"bar": "missed, with an error in a change of 2.7% among films, against a bar of 2% and 22% for predicting no change", "least_change_taken_as_resolved": "4%"}, "mean coordination number": {"bar": "missed, with an error in a change of 13% (15% among films), against a bar of 10% and 69% for predicting no change", "least_change_taken_as_resolved": "17%"}}}, "atoms_in_the_cell": {"B": 5, "N": 47, "O": 9, "Si": 36}, "density_g_per_cm3": 2.819, "youngs_modulus_gpa": 205.113, "mean_coordination": 3.829, "mean_bond_length_angstrom": 1.695, "formation_energy_ev_per_atom": -1.262, "bulk_modulus_gpa": 137.783, "shear_modulus_gpa": 81.921, "failures": [], "structure_from_the_learned_potential": {"cubic_cell_side_angstrom": 10.329, "positions_angstrom": {"B": [[0.131, 8.189, 6.32], [5.938, 6.166, 4.635], [4.14, 9.828, 8.188], [8.745, 1.117, 5.02], [9.422, 9.715, 3.408]], "N": [[5.126, 8.981, 7.535], [1.626, 2.262, 3.392], [3.876, 8.909, 0.934], [9.116, 7.672, 6.238], [3.282, 1.276, 1.296], [1.102, 8.533, 5.309], [0.332, 2.425, 0.965], [8.107, 3.094, 1.746], [6.328, 4.816, 1.344], [8.006, 9.103, 8.316], [3.638, 6.246, 1.225], [2.721, 9.824, 7.891], [6.248, 7.506, 1.685], [2.966, 7.255, 6.957], [9.942, 4.045, 3.901], [7.184, 6.723, 4.21], [3.725, 3.214, 4.869], [5.617, 6.2, 6.14], [7.37, 4.235, 7.822], [3.751, 3.778, 2.069], [1.015, 7.554, 1.164], [6.027, 3.22, 6.159], [9.138, 6.506, 9.06], [1.972, 0.98, 5.818], [8.746, 6.227, 1.593], [8.742, 2.21, 6.079], [1.439, 10.151, 0.169], [8.897, 4.101, 9.95], [4.325, 0.445, 9.286], [2.988, 3.75, 10.109], [6.928, 9.241, 5.663], [5.735, 9.898, 2.919], [6.607, 10.01, 0.217], [2.18, 9.9, 3.409], [9.794, 4.811, 6.907], [5.637, 2.346, 0.428], [9.809, 0.23, 4.593], [5.012, 5.652, 3.617], [8.609, 8.539, 3.479], [9.271, 8.691, 0.287], [5.767, 2.91, 3.409], [0.451, 8.304, 7.732], [1.137, 3.403, 5.887], [1.582, 5.934, 5.022], [6.702, 1.131, 8.028], [9.083, 1.008, 9.986], [1.283, 4.805, 2.15]], "O": [[5.169, 0.8, 5.254], [7.576, 1.019, 4.32], [2.074, 4.91, 7.889], [3.198, 2.413, 7.693], [0.994, 1.571, 8.542], [4.648, 4.601, 8.106], [3.959, 7.944, 4.905], [10.084, 10.084, 2.278], [2.535, 7.538, 9.427]], "Si": [[7.715, 7.283, 2.618], [2.11, 8.233, 8.049], [6.292, 10.282, 4.366], [7.295, 2.577, 7.108], [2.189, 1.106, 7.505], [9.769, 3.512, 5.677], [2.43, 7.476, 5.339], [6.724, 9.73, 7.335], [1.214, 10.15, 4.78], [9.678, 7.035, 0.356], [5.247, 2.372, 4.966], [2.777, 7.601, 0.695], [0.76, 5.281, 3.692], [7.979, 8.036, 5.038], [2.755, 4.797, 1.185], [9.129, 7.868, 7.982], [6.41, 3.101, 1.852], [0.39, 9.156, 1.101], [2.432, 0.963, 2.68], [3.232, 3.89, 8.423], [3.988, 2.719, 0.769], [9.012, 2.566, 0.42], [8.019, 4.758, 1.018], [5.872, 4.701, 7.033], [5.284, 6.094, 1.896], [1.177, 4.94, 6.565], [5.905, 1.003, 9.669], [8.846, 4.903, 8.402], [2.203, 2.483, 5.015], [5.609, 9.125, 1.501], [0.548, 3.202, 2.481], [4.452, 4.042, 3.545], [4.589, 7.624, 6.466], [3.215, 10.293, 0.218], [0.505, 1.185, 10.04], [8.189, 9.809, 9.909]]}}, "structure_relaxed_by_dft": {"cubic_cell_side_angstrom": 10.323, "positions_angstrom": {"B": [[0.13, 8.179, 6.307], [5.929, 6.152, 4.619], [4.143, 9.826, 8.189], [8.739, 1.112, 5.03], [9.416, 9.705, 3.417]], "N": [[5.123, 8.968, 7.542], [1.622, 2.259, 3.392], [3.878, 8.907, 0.919], [9.108, 7.658, 6.236], [3.27, 1.273, 1.287], [1.095, 8.514, 5.29], [0.339, 2.433, 0.959], [8.101, 3.091, 1.739], [6.326, 4.814, 1.354], [8.007, 9.099, 8.316], [3.635, 6.244, 1.223], [2.723, 9.824, 7.908], [6.241, 7.5, 1.678], [2.97, 7.262, 6.947], [9.937, 4.052, 3.884], [7.183, 6.698, 4.2], [3.715, 3.207, 4.87], [5.619, 6.191, 6.128], [7.374, 4.234, 7.814], [3.735, 3.772, 2.069], [1.014, 7.555, 1.15], [6.022, 3.209, 6.163], [9.148, 6.504, 9.058], [1.968, 0.974, 5.827], [8.737, 6.22, 1.581], [8.739, 2.214, 6.08], [1.433, 10.149, 0.167], [8.894, 4.103, 9.941], [4.327, 0.458, 9.278], [2.985, 3.758, 10.096], [6.912, 9.218, 5.661], [5.735, 9.899, 2.912], [6.598, 10.002, 0.219], [2.2, 9.892, 3.416], [9.79, 4.821, 6.907], [5.63, 2.345, 0.439], [9.797, 0.22, 4.606], [4.994, 5.649, 3.61], [8.607, 8.522, 3.481], [9.257, 8.691, 0.301], [5.752, 2.91, 3.411], [0.457, 8.299, 7.72], [1.125, 3.397, 5.884], [1.593, 5.925, 5.019], [6.705, 1.125, 8.024], [9.075, 1.007, 9.989], [1.265, 4.822, 2.122]], "O": [[5.151, 0.796, 5.256], [7.56, 1.011, 4.34], [2.078, 4.918, 7.87], [3.197, 2.422, 7.692], [0.982, 1.576, 8.535], [4.654, 4.606, 8.105], [3.968, 7.931, 4.89], [10.086, 10.077, 2.288], [2.533, 7.514, 9.42]], "Si": [[7.712, 7.27, 2.609], [2.114, 8.229, 8.047], [6.277, 10.267, 4.372], [7.298, 2.571, 7.108], [2.189, 1.11, 7.512], [9.756, 3.522, 5.664], [2.434, 7.469, 5.33], [6.719, 9.712, 7.334], [1.221, 10.138, 4.784], [9.669, 7.036, 0.358], [5.239, 2.37, 4.968], [2.778, 7.599, 0.693], [0.766, 5.291, 3.678], [7.967, 8.012, 5.037], [2.749, 4.796, 1.184], [9.135, 7.869, 7.981], [6.406, 3.097, 1.86], [0.389, 9.156, 1.1], [2.434, 0.964, 2.68], [3.232, 3.901, 8.417], [3.977, 2.713, 0.766], [9.013, 2.57, 0.419], [8.009, 4.756, 1.012], [5.878, 4.696, 7.028], [5.274, 6.088, 1.89], [1.176, 4.936, 6.551], [5.902, 1.011, 9.667], [8.849, 4.907, 8.396], [2.194, 2.477, 5.02], [5.607, 9.118, 1.499], [0.555, 3.208, 2.477], [4.432, 4.04, 3.547], [4.594, 7.617, 6.462], [3.21, 10.289, 0.202], [0.505, 1.189, 10.038], [8.18, 9.808, 9.908]]}}, "run_times": ["melt and quench on the learned potential PET-MAD-S 1.6 (with VASP's single points, to correct its pressure), 6 runs (97 atoms): 4,244 to 4,569 s each on 4 vCPUs (Intel Xeon).", "r²SCAN+rVV10 relaxation in VASP, 6 runs (97 atoms): 180 to 507 s each on 16 vCPUs (AMD EPYC, Intel Xeon).", "r²SCAN response to a field in VASP, 4 runs (97 atoms): 444 to 720 s each on 16 vCPUs (AMD EPYC, Intel Xeon).", "r²SCAN+rVV10 force constants in VASP, 4 runs (97 atoms): 368 to 619 s each on 16 vCPUs (AMD EPYC).", "r²SCAN+rVV10 elastic constants in VASP, 6 runs (97 atoms): 408 to 683 s each on 16 vCPUs (AMD EPYC, Intel Xeon).", "HSE06 levels in VASP, 4 runs (97 atoms): 65 to 130 s each on 16 vCPUs (AMD EPYC, Intel Xeon).", "r²SCAN optical spectrum in VASP, 4 runs (97 atoms): 202 to 447 s each on 16 vCPUs (AMD EPYC, Intel Xeon)."]}